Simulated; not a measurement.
{"formula": "Sc2Nb3Si4", "space_group": "Pnma", "property": "surface energy and work function", "of": {"face": "(0 0 1)", "termination": "half a plane of Nb, with 2 Si at 0.18 Å, Si at 0.74 Å, Si at 0.89 Å, Sc2Nb2 at 1.17 Å, Sc2Nb2 at 2.20 Å, Si at 2.48 Å, Si at 2.63 Å, 2 Si at 3.19 Å, 2 Nb at 3.41 Å and 2 Si at 3.63 Å beneath it as cut"}, "method": {"name": "r²SCAN on a slab", "program": "dft", "known_error": "In our r²SCAN tests, work functions were 0.2 eV too low on average and up to 0.7 (37 faces of 16 crystals), and five elements' mean surface energies within 21% of measurement; compounds' are untested."}, "notes": ["The surface stress is rough: in our test on one face of a metal, it went from 0.8 to 1.9 N/m with the mesh and the thickness.", "The cut leaves half of one plane on each side, and a face that ends in a whole plane can have very different values.", "The slab is bare and stoichiometric. A learned potential (PET-OMat) chose its cut and starting positions, from which r²SCAN relaxed it. A reconstruction may have been missed, and no other thickness was tried."], "values": {"surface_energy_J_per_m2": 2.29, "work_function_eV": 4.22, "tensile_surface_stress_averaged_over_directions_N_per_m": 1.3, "outer_atoms_move_out_from_slab_middle_A": {"Nb": -0.16}}, "structure": {"cell": {"a": 6.697, "b": 13.108, "c": 6.894}, "sites": [["Sc", "8d", 0.0028, 0.0963, 0.1744], ["Nb", "4c", 0.3383, 0.25, 0.9943], ["Nb", "8d", 0.1635, 0.1253, 0.6761], ["Si", "4c", 0.2061, 0.25, 0.3646], ["Si", "4c", 0.4603, 0.25, 0.6131], ["Si", "8d", 0.1671, 0.5392, 0.4677]], "relaxed_in": "r²SCAN", "starting_structure": "a calculated one from the Materials Project", "slab": {"atoms": 72, "thickness_A": 13.8, "surface_cell": {"a": 6.7, "b": 13.11, "gamma": 90.0}}}, "ground_state": {"method": "r²SCAN", "program": "dft", "energy_above_hull_meV_per_atom": 0, "magnetic_order": "none"}, "notes_on_the_results": {"notes": ["The cut breaks 18.2 Sc–Nb (3.24 to 3.62 Å), 13.7 Nb–Si (2.59 to 2.71 Å), 13.7 Sc–Si (2.73 to 2.84 Å), 4.6 Si–Si (2.42 to 2.50 Å) and 2.3 Sc–Sc (3.49 Å) bonds per nm², for the two new faces together.", "Another cut of this face gives 2.37 J/m²."]}, "run_times": {"this_property": ["The learned potential PET-OMat, first guess at the structure, which DFT may not use (36 atoms): 7 s on 4 vCPUs (Intel Xeon).", "The learned potential PET-OMat, screening and relaxations of candidate slabs, 4 runs: from 72 s (at most 112 atoms, 1 face) to 3.4 min (at most 112 atoms, 12 faces) on 16 vCPUs (AMD EPYC), summing to 7.3 min.", "r²SCAN relaxation in a fixed cell, 5 runs (cell with vacuum): from 27 s (36 atoms, 36 k-points, 5 steps) to 3.0 min (72 atoms, 18 k-points, 7 steps) on 16 vCPUs, summing to 7.2 min.", "r²SCAN single point, 2 runs (36 atoms): 3.2 min (360 k-points) and 6.8 min (72 k-points, cell with vacuum) on 4 vCPUs.", "r²SCAN single point, 6 runs: from 41 s to 4.4 min (both of those: 72 atoms, 40 k-points, cell with vacuum) on 16 vCPUs, summing to 9.8 min.", "Together these used 7.2 vCPU-hours.", "These runs were for 5 cuts of its faces together."]}}